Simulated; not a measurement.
{"series": "Crystals of Co and Si", "what_changes": "the composition, and with it the structure", "about": "These values are gathered from the members' own records, and the series may have further members that aren't given here. A pair of members is compared in the methods that have both. The methods disagree on it if two put it in opposite orders, each by more than any stated margin, and it's otherwise too close to tell if one is within that margin. Signs are counted likewise. A percentage is null where the mean size is within the margin. Agreement between methods doesn't show that they're right.", "quantities": [{"quantity": "the static energy of formation from the elements, in eV an atom", "methods_and_checks": ["Plane-wave PAW DFT, with no Hubbard U or spin–orbit coupling. rev-vdW-DF2 made the structures, and the other functionals are single points on those. Each energy had a search for lower electronic states, and is extrapolated to no smearing. optB88-vdW is close kin to rev-vdW-DF2, so their agreement shows little, and RPBE has no dispersion, which leaves layered and molecular crystals strained or unbound. Against 26 measured enthalpies of formation of silicides and aluminides, the mean absolute error was 0.032 eV an atom (5.9% of the mean size) in rev-vdW-DF2, 0.046 (8.6%) in r²SCAN+rVV10, 0.049 (9.1%) in optB88-vdW and 0.026 (4.8%) in RPBE. In rev-vdW-DF2, 226 differences between them of over 0.1 eV an atom (0.29 on average) were 15% off, and 100% had the right sign. So rev-vdW-DF2 met our pass mark (0.07 eV an atom and 15%, with differences under 50% off and 85% right in sign). Other solids weren't checked."], "members": [{"member": "Co3Si in P6_3/mmc (194)", "rev-vdW-DF2": -0.264, "r²SCAN+rVV10": -0.173, "optB88-vdW": -0.209, "RPBE": -0.221}, {"member": "Co2Si in Pnma (62)", "rev-vdW-DF2": -0.436, "r²SCAN+rVV10": -0.352, "optB88-vdW": -0.37, "RPBE": -0.398}, {"member": "CoSi in P2_13 (198)", "rev-vdW-DF2": -0.58, "r²SCAN+rVV10": -0.511, "optB88-vdW": -0.477, "RPBE": -0.552}, {"member": "CoSi2 in Fm-3m (225)", "rev-vdW-DF2": -0.441, "r²SCAN+rVV10": -0.422, "optB88-vdW": -0.359, "RPBE": -0.417}], "agreement": {"margin": 0.01, "all methods": {"on_each_member's_sign": {"agree": 4, "disagree": 0}, "on_each_pair's_order": {"agree": 5, "disagree": 1}}, "r²SCAN+rVV10 against rev-vdW-DF2": {"on_each_member's_sign": {"agree": 4, "disagree": 0}, "on_each_pair's_order": {"agree": 5, "disagree": 0, "too_close_to_tell": 1}, "mean_difference": 0.0658, "mean_absolute_difference_as_percent_of_the_mean_size": 15.3, "mean_absolute_difference_in_changes_between_members_as_percent_of_their_mean_size": 24.2}, "optB88-vdW against rev-vdW-DF2": {"on_each_member's_sign": {"agree": 4, "disagree": 0}, "on_each_pair's_order": {"agree": 5, "disagree": 0, "too_close_to_tell": 1}, "mean_difference": 0.0765, "mean_absolute_difference_as_percent_of_the_mean_size": 17.8, "mean_absolute_difference_in_changes_between_members_as_percent_of_their_mean_size": 16.8}, "RPBE against rev-vdW-DF2": {"on_each_member's_sign": {"agree": 4, "disagree": 0}, "on_each_pair's_order": {"agree": 5, "disagree": 0, "too_close_to_tell": 1}, "mean_difference": 0.0332, "mean_absolute_difference_as_percent_of_the_mean_size": 7.7, "mean_absolute_difference_in_changes_between_members_as_percent_of_their_mean_size": 7.0}}}]}